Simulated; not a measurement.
{"formula": "Ta6CrAl", "space_group": "Pm-3", "property": "magnetic ground state among collinear orders", "method": {"name": "r²SCAN", "program": "dft", "known_error": "On metals of V to Ni other than oxides and halides in our tests, it told rightly whether a magnet has a net moment or is an antiferromagnet in 82 of 96, made strong magnets' net moments 14% too large on average, and gave moments to 13 of 22 that have no magnetic order. Its competing phases and elements may have used any of our builds. Put on one zero, their energies agreed within 0.13 meV per atom in nine of ten, but about one magnetic run in fifty ended in another state."}, "notes": ["The moments are spins alone, and a site's is that within a sphere whose radius is about 0.4 of its atom's shortest bond.", "The values with spin–orbit coupling rest on a further run, with no atom moved and the spins started along c. All the others leave it out.", "Moments that are too large can reverse the polarisation's sign, as they do in iron.", "r²SCAN puts the magnetic metals Cr, Fe and Co too low in energy beside many of their compounds, so one that has been made can seem unstable, most of all where that element is among its competing phases.", "In our tests r²SCAN made most magnetic metals' net moments too large, a few by over half. A weak moment can be several times too large, and even a large one may not be real."], "caution": "Some of these results are doubtful; see the notes after them.", "values": {"magnetic_order": "ferromagnetic", "kind_of_order_is_decided_in_this_method": true, "net_moment_μB_per_formula_unit": 1.32, "magnetisation_T": 0.11, "site_moments_μB": {"Ta": -0.11, "Cr": 2.46}, "spin_polarisation_at_fermi_level_percent": -36, "with_spin_orbit": {"sizes_of_spin_moments_μB": {"Cr": 2.46}, "net_spin_moment_μB_per_formula_unit": 1.31}, "without_it_on_the_same_k_points": {"sizes_of_spin_moments_μB": {"Cr": 2.47}, "net_spin_moment_μB_per_formula_unit": 1.29}, "list_of_orders": [{"order": "parallel spins", "energy_meV_per_magnetic_atom": 0}, {"order": "spins opposed in 1/6 of the Cr–Cr pairs at 5.16 Å", "energy_meV_per_magnetic_atom": 72}, {"order": "spins opposed in 1/3 of the Cr–Cr pairs at 5.16 Å", "energy_meV_per_magnetic_atom": 124}, {"order": "spins opposed in 2/3 of the Cr–Cr pairs at 5.16 Å", "energy_meV_per_magnetic_atom": 222}, {"order": "spins opposed in all of the Cr–Cr pairs at 5.16 Å", "energy_meV_per_magnetic_atom": 232}]}, "structure": {"cell": {"a": 5.159}, "sites": [["Ta", "6f", 0.2471, 0, 0.5], ["Cr", "1a", 0, 0, 0], ["Al", "1b", 0.5, 0.5, 0.5]], "relaxed_in": "r²SCAN", "starting_structure": "a guess, made by putting other elements into a known structure and scaling its cell"}, "ground_state": {"method": "r²SCAN", "program": "dft", "energy_above_hull_meV_per_atom": 56}, "notes_on_the_results": {"notes": ["By their coarse meshes of k-points, the list's energies can be several meV off.", "The polarisation is averaged over about 0.1 eV, and is negative since it favours the minority spin.", "This is the lowest state found from six collinear starts. The list's distances and energies, per Cr, are from rougher runs with fewer k-points, on the structure relaxed from parallel spins. With the two compared states relaxed and with the full k-points, the best other state of short period (spins opposed in 1/3 of the pairs at 5.16 Å) lies 123 meV per Cr higher. An order that turns over less often, as with two layers up and two down, or unevenly, as with one spin in four, lies closer to parallel spins, at +74 meV per Cr with the full k-points, but isn't counted as the best other state. The list leaves out the state without moments, which lies at +383."]}}